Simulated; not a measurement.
{"material": "amorphous Hf₇₄La₂₆ oxynitride with 41% N", "nominal_atomic_percent": {"Hf": 29.0, "La": 10.19, "N": 24.93, "O": 35.88}, "how_its_cells_were_made": "The learned potential PET-MAD-S 1.6 cooled 6 melts of about 98 atoms (starting temperature 4400 to 4500 K) at 97 to 99 K/ps, with its pressure corrected to DFT's, to 45% of their starting temperature, and then to 300 K in a few ps. VASP, in r²SCAN+rVV10 without spin, then relaxed each glass's atoms and volume at 0 K. Springs kept the hot anions from pairing. So fast a quench leaves more disorder than a real glass has, and the composition may really crystallise or unmix.", "cell": "Number 6 of 6. One cell's values scatter about the glass's.", "atoms_in_the_cell": {"Hf": 28, "La": 10, "N": 24, "O": 35}, "structure": {"method": "A learned potential's quench, last relaxed in r²SCAN+rVV10 by our DFT code.", "cubic_cell_side_angstrom": 11.15, "positions_angstrom": {"Hf": [[0.17, 7.3, 2.78], [1.77, 2.03, 10.57], [7.55, 5.72, 0.84], [3.61, 0.33, 4.1], [2.1, 1.28, 7.31], [9.44, 8.51, 0.22], [0.41, 4.02, 7.7], [0.89, 1.59, 2.28], [5.38, 6.3, 6.52], [6.84, 1.64, 3.85], [0.19, 6.9, 5.96], [2.86, 9.13, 7.69], [4.69, 3.03, 6.56], [4.6, 0.48, 9.39], [0.27, 7.17, 9.07], [5.82, 4.35, 9.66], [7.2, 11.09, 6.12], [10.89, 4.88, 0.08], [3.5, 7.64, 3.08], [5.63, 5.16, 3.67], [5.03, 9.14, 5.21], [7.89, 3.83, 6.33], [8.43, 6.88, 8.8], [1.04, 9.62, 5.09], [2.94, 5.78, 8.66], [7.37, 1.72, 8.53], [6.3, 9.07, 8.58], [2.82, 5.54, 0.87]], "La": [[2.13, 9.6, 0.06], [4.76, 2.49, 1.22], [9.67, 4.24, 3.08], [8.68, 1.84, 0.6], [9.73, 10.25, 2.93], [10.39, 1.66, 5.33], [2.12, 4.55, 4.49], [6.25, 9.71, 1.05], [8.21, 7.27, 4.49], [10.29, 10.77, 8.59]], "N": [[9.93, 6.64, 10.44], [5.61, 0.16, 4.67], [6.57, 2.22, 6.37], [5.11, 7.22, 4.49], [1.65, 5.62, 6.84], [4.69, 4.8, 7.88], [1.77, 7.7, 4.16], [8.33, 8.84, 9.27], [6.26, 11.05, 8.01], [5.97, 2.14, 9.97], [0.89, 2.22, 8.73], [1.12, 5.19, 9.57], [0.76, 5.64, 1.64], [3.79, 5.45, 2.61], [4.63, 8.27, 7.16], [7.41, 5.69, 2.86], [6.94, 5.36, 5.55], [2.66, 10.85, 8.69], [10.5, 6.02, 4.33], [10.42, 8.8, 4.77], [10.11, 6.6, 7.58], [5.16, 9.7, 10.16], [9.04, 4.29, 0.79], [4.09, 9.62, 3.16]], "O": [[0.58, 0.08, 6.51], [8.86, 0.69, 7.07], [2.82, 3.51, 0.32], [2.92, 7.61, 1.11], [6.03, 4.38, 0.6], [10.01, 1.44, 2.52], [3.1, 10.13, 5.74], [6.74, 1.06, 1.93], [0.6, 3.06, 3.62], [4.05, 5.56, 10.33], [0.28, 2.87, 0.58], [2.39, 7.7, 9.13], [0.02, 9.04, 9.92], [7.08, 5.85, 9.93], [8.67, 10.34, 0.79], [3.38, 1.78, 5.59], [9.86, 3.59, 6.77], [1.24, 2.93, 6.25], [5.58, 3.11, 3.44], [3.52, 0.9, 11.05], [3.83, 2.07, 8.14], [1.03, 8.59, 6.98], [6.88, 7.14, 7.6], [7.5, 3.78, 8.38], [8.96, 1.22, 9.64], [7.44, 7.83, 0.65], [8.38, 0.31, 4.46], [0.99, 0.47, 0.51], [0.19, 8.9, 1.41], [9.34, 7.84, 2.32], [2.95, 1.56, 2.67], [7.0, 9.15, 5.74], [8.38, 2.94, 4.5], [4.3, 4.62, 5.33], [0.92, 0.01, 3.71]]}}, "density": {"method": "The volume that VASP's r²SCAN+rVV10 gave after the learned potential's quench.", "known_error": "It was 4% from the measured density (root mean square) in 45 oxide glasses and dense films.", "g_per_cm3": 8.72}, "thermal_conductivity": {"method": "Calculated by the harmonic theory of Allen and Feldman, in r²SCAN+rVV10 without spin, by our plane-wave PAW DFT code. That relaxed the cell's atoms again at its volume, to 0.003 eV/Å, and found its force constants by perturbation theory, at 500 eV and Γ. They were interpolated to 4×4×4 wavevectors, with the long-ranged forces of the Born charges. A mode's diffusivity sums its couplings to the others by the heat flux, and we gave that sum's delta function a Gaussian's standard deviation of 1 meV, which is four spacings of the lower half of the modes. The modes have Bose–Einstein statistics, and the structure is frozen at every temperature. Anharmonicity, the long free paths of sound waves, any electrons' heat and a film's interfaces are left out.", "known_error": "It usually reads low, and it failed its check on films. For about 55 bulk oxide glasses at room temperature, it gave a median 0.8 of the measured value, and 0.65 to 1.1 for eight in ten. About a quarter of those were measured as diffusivities, which we multiplied by our own heat capacities. For 19 oxide and nitride films the median was 0.8 too, but that range was 0.5 to 1.6, and it predicted the changes between one laboratory's films no better than assuming none. In–Zn and In–Ga–Zn oxides read 0.45 to 0.75, and no oxide of Hf or Zr could be checked. Other temperatures are nearly unchecked, and the cold values can be much lower still, as Si₃N₄'s was at 100 K.", "cautions": ["Some of these results are doubtful; see the notes after them."], "at_300_k_w_per_m_k": 0.766, "along_x_y_and_z_at_300_k_w_per_m_k": [0.74, 0.784, 0.775], "by_temperature_w_per_m_k": {"100 K": 0.414, "150 K": 0.547, "200 K": 0.645, "250 K": 0.716, "300 K": 0.766, "400 K": 0.829, "500 K": 0.864, "600 K": 0.885}, "notes_on_the_results": {"cautions": ["In this cell, some interpolated modes away from Γ are imaginary, and are left out."]}}, "dielectric_response": {"method": "Perturbation theory in r²SCAN+rVV10 by our DFT code, on a shifted 2×2×2 mesh, with the ions' part from the harmonic modes at Γ. One soft mode can dominate that part in a cell.", "known_error": "These weren't themselves checked against measurements. In 356 oxide cells both constants were a median 2% above those of a method in VASP, whose static constant erred by about 25% against measured oxides. That one was 1.6 to 1.8 times too high for five of nine films with much La or Zr, and only 0.4 to 0.6 of the four highest measured constants, those of Nb₂O₅, SrTa₂O₆, LaLuO₃ and a bismuth borate.", "electronic_dielectric_constant": 5.5, "static_dielectric_constant": 24.5, "mean_born_charges_e": {"Hf": 4.63, "La": 4.34, "N": -3.24, "O": -2.73}}, "run_times": ["r²SCAN+rVV10 relaxation, perturbation theory with a field and Allen–Feldman sums in our DFT code (97 atoms): 968 s on 16 vCPUs (AMD EPYC)."]}